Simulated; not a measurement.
{"step": "IrCl(CO)3* + Al* → Ir(CO)3* + AlCl*", "face": "IrAl(110)", "about": "Part of a network of reactions for the thermal atomic layer deposition of IrAl on itself. The slab was cut from the crystal at rev-vdW-DF2's lattice (a = 3.006 Å), and is 6.5 Å thick, with its lowest 50% of atoms held and Al and Ir outermost. In rev-vdW-DF2 it had the lowest surface energy, by only 1 to 3%, of 8 endings of 5 low-index faces that aren't polar, each in its smallest cell, at chemical potentials midway between those of the film's equilibria with its two neighbouring solids. In rev-vdW-DF2's tests of this slab with Cl, CO and an adatom, a finer k-mesh than the energies' moved an energy of adsorption by up to 0.04 eV (2.2%), a wider cell (where the site was the same) by 0.02 eV (1.0%), and more held layers by 0.08 eV (4.1%), where the percentages are of those energies' mean size.", "method": "Plane-wave PAW DFT in our DFT code. rev-vdW-DF2 made the structures and vibrations, from starts that learned potentials proposed, and r²SCAN+rVV10, optB88-vdW and RPBE are single points on those structures. optB88-vdW is close kin to rev-vdW-DF2, so their agreement shows little, and RPBE has no dispersion, so it binds large fragments too weakly. A star marks what is adsorbed. Each fragment is alone in its cell on a clean face, where a film that grows is crowded and rough. Energies are electronic, with no zero-point energy unless they say so. The slab is Al56Ir56, with its lowest 56 atoms held, in a cell of 1.79 nm² by 25 Å, with a dipole correction. Its k-mesh is 2×2 shifted for structures and 2×2 shifted for energies, which are extrapolated from a Gaussian smearing of 0.2 eV. Each energy had a search for lower electronic states. rev-vdW-DF2's also tested for a magnet, and the other methods have spin only where it found one. Wavenumbers are with the slab held still, so by the reduced mass the stretch of a bond to one of its atoms is too low, by up to about half where that atom is much the lighter. Reactants and products are each at their lowest found, and apart, from runs that aren't among those timed here. For a metal complex that any cycle doses, a whole silane, H2, O2, O3 and N2O, that is only among the forms in which it lands from the gas. Atoms count as bonded within 1.22 times the sum of their covalent radii plus 0.1 Å, and hollows of different stacking aren't told apart.", "search": "The learned potential PET-MAD began 18 scans and 40 guesses with the bonds half made, and refined the lowest, which it also tried at 24 other places. Another learned potential climbed from 32 copies of the lowest tops. DFT tried 2 of the lowest paths, and a lower one may exist. Moves between sites and conformers are taken to be faster than the step. One calculator jumped between all these structures, which is the likely cause of any warning on its trajectory's energy.", "known_errors": ["Against 15 barriers of small molecules on Ru, Rh, Ir and NiAl, derived from measurements (three are those of functionals that match molecular beams, one of them RPBE), the mean absolute error was 0.41 eV (46% of the mean size) in rev-vdW-DF2, 0.50 (55%) in r²SCAN+rVV10, 0.35 (39%) in optB88-vdW and 0.16 (18%) in RPBE. On average rev-vdW-DF2 put the 7 from the gas 0.56 eV (77%) too low, the 5 splittings on the surface 0.29 eV (31%) too low and the 3 recombinations 0.28 eV (22%) too high. In rev-vdW-DF2, 29 differences between them of over 0.2 eV (0.87 on average) were 58% off, and 86% had the right sign. So rev-vdW-DF2 missed our pass mark (0.2 eV and 25%, with differences under 50% off and 85% right in sign). RPBE met it. Trends between faces are barely tested. No measured case had a halogen, a precursor or a large ligand, or was on Mo or a silicide.", "In all 26 whole reactions that were checked against tabulated enthalpies (of metal halides, carbonyls and RuO₄), all four methods put the way from the gaseous precursor to the film too far uphill, by a mean 1.6 to 1.9 eV a molecule (47% to 57% of the mean size). Their spread doesn't show this error, and how it's shared among the steps is unknown.", "A random 162 steps were searched again on PET-MAD alone, about three times as hard and from another seed. In rev-vdW-DF2 its top was over 0.1 eV lower (about 14% of a typical barrier) in 24, and that much higher in 11. Only 10 of the lower ones were converged saddles that lead to the products, and those were at most 0.5 eV lower.", "As a test of the program alone, VASP made r²SCAN+rVV10 single points on the same structures for 1099 steps of smaller fragments without spin. Its barriers differed from our DFT code's by a mean 0.004 eV (0.6% of their mean size), and by at most 0.03."], "outcome": "On the lowest proposed path DFT couldn't converge this step's saddle, so the barrier is only an estimate, which may be too high or too low. The top is no stationary point: DFT relaxed it with its reacting coordinates held where PET-MAD's path was highest, and with springs on any other bond within the adsorbate that was about to part. ", "reaction_energy_eV": {"rev-vdW-DF2": -1.62, "r²SCAN+rVV10": -1.69, "optB88-vdW": -1.69, "RPBE": -2.17, "range": "0.55 eV, 31% of their mean size (0.07 eV without RPBE)", "signs": "agree"}, "in_rev-vdW-DF2": {"apart": {"IrCl(CO)3*": "Ir to 1 Al and 2 Ir; C to 1 Al and 1 Ir; O to 1 Al; C to 1 Ir; Cl to 1 Al and 1 Ir", "Al*": "Al to 2 Al and 2 Ir", "AlCl*": "Al to 2 Al and 2 Ir", "Ir(CO)3*": "Ir to 2 Al and 2 Ir; C to 1 Ir (×2)"}, "at_the_top": {"bonds_to_the_slab_Å": {"Ir1–Al(s)": [2.49], "Ir1–Ir(s)": [2.73, 2.74], "C4–Ir(s)": [2.07], "C6–Ir(s)": [2.06], "Cl8–Al(s)": [2.36], "Cl8–Ir(s)": [2.71], "Al9–Ir(s)": [2.41, 2.54], "Al9–Al(s)": [2.88, 2.94]}, "own_bonds_Å": {"Ir1–C2": 1.87, "C2–O3": 1.16, "Ir1–C4": 2.02, "C4–O5": 1.19, "Ir1–C6": 2.02, "C6–O7": 1.19}, "bader_charge_e": -0.42, "bader_charges_e": {"Ir1": -0.09, "C2": 0.94, "O3": -1.1, "C4": 0.76, "O5": -1.1, "C6": 0.77, "O7": -1.1, "Cl8": -0.66, "Al9": 1.14}, "work_function_eV": {"clean": 5.18, "with_it": 5.42}, "d_band_centre_of_the_bonded_atoms_when_clean_eV": -1.7, "largest_move_of_a_slab_atom_Å": 0.21, "wavenumbers_cm-1": "48i 45 50 57 66 80 84 89 123 133 166 212 213 217 276 377 387 392 425 463 465 504 519 537 1769 1791 1999", "structure_Å": "Ir1 0.00 0.00 1.96; C2 0.51 -0.82 3.57; O3 0.84 -1.37 4.53; C4 1.09 1.70 1.99; O5 1.54 2.44 2.80; C6 -1.99 -0.34 1.97; O7 -2.85 -0.44 2.79; Cl8 -1.40 -3.86 2.01; Al9 -2.97 -6.36 1.78; Al(s) 0.88 -1.17 -0.05; Ir(s) 0.82 1.65 -0.06; Ir(s) -1.81 -0.18 -0.07; Al(s) -1.73 -2.76 -0.04; Ir(s) -1.59 -5.48 -0.15; Al(s) -4.23 -4.51 -0.12; Al(s) -1.63 -8.10 -0.08; Ir(s) -4.15 -7.16 -0.15"}}, "notes": ["Whatever has over nine atoms other than H, or touched its own image, is in a wider cell than the rest. Each energy is taken against its own cell's clean slab.", "In RPBE the top lies below the reactants or the products, so the barrier is only the rise to the higher of those."], "run_times": ["a search for a fragment's poses with the learned potential PET-MAD (120 atoms): 2,217 s on 16 vCPUs (Intel Xeon).", "a search for a step's saddles with the learned potential PET-MAD (121 atoms): 1,772 s on 16 vCPUs (AMD EPYC).", "rev-vdW-DF2 search for a saddle and its ends in our DFT code, with the learned potential PET-MAD choosing the steps, 2 runs (121 atoms): 1,034 to 2,287 s each on 16 vCPUs (AMD EPYC).", "rev-vdW-DF2 relaxation of a slab in our DFT code (112 atoms): 81 s on 16 vCPUs (AMD EPYC).", "rev-vdW-DF2 single point on a slab in our DFT code, with a search for lower electronic states, 3 runs (112 to 121 atoms): 57 to 621 s each on 16 vCPUs (AMD EPYC, Intel Xeon).", "r²SCAN+rVV10 single point on a slab in our DFT code, with a search for lower electronic states, 2 runs (112 to 121 atoms): 220 to 245 s each on 16 vCPUs (AMD EPYC).", "optB88-vdW single point on a slab in our DFT code, with a search for lower electronic states, 2 runs (112 to 121 atoms): 52 to 75 s each on 16 vCPUs (AMD EPYC).", "RPBE single point on a slab in our DFT code, with a search for lower electronic states, 2 runs (112 to 121 atoms): 50 to 119 s each on 16 vCPUs (AMD EPYC, Intel Xeon).", "searches for saddles and their ends with a learned potential, and not DFT (121 atoms): 47 s on one shared H100.", "rev-vdW-DF2 force constants of an adsorbate by finite differences in our DFT code, 2 runs (121 atoms): 630 to 962 s each on 16 vCPUs (AMD EPYC)."]}